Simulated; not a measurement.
{"formula": "BeBr2", "space_group": "Ibam", "property": "the cohesive energy", "method": {"name": "diffusion Monte Carlo on cohesion, starting from the crystal as relaxed in r²SCAN+rVV10", "program": "QMCPACK 4.4.0; Quantum ESPRESSO 7.5", "as_run": ["QMCPACK calculated the energy by diffusion Monte Carlo, with the nodes of LDA's orbitals, for the structure that r²SCAN+rVV10 relaxed, and moved no atom."], "by_quantity": ["cohesive energy: diffusion Monte Carlo"], "in_general": "Fixed-node diffusion Monte Carlo on LDA's orbitals with ccECP pseudopotentials, extrapolated from two supercells and two time steps, without vibrations or spin–orbit coupling. In our tests this set-up missed twelve simple crystals' measurements without zero-point energy (Goldzak et al., 2022) by 0.05 eV per atom on average and 0.12 at most. r²SCAN's average was 0.06. This set-up missed some compounds of Ti or later groups' metals by up to 0.8. Quantum ESPRESSO gives the crystal's orbitals and size corrections, and QMCPACK its energy. The free atoms are QMCPACK's on PySCF's orbitals, or PySCF's alone for H, Li, Be, Na and Mg. Our own scripts extrapolate the energies.", "caveats": ["The error is that of the walks' statistics and of the extrapolation from two supercells to an endless crystal, with an allowance for the fixed nodes and the pseudopotentials. That allowance, 0.06 eV per atom, mostly cancels between two forms of one formula. But a run scatters by about 0.02, or about its statistical error where that is larger, and such scatter doesn't cancel."]}, "notes": ["QMCPACK calculated the energy by diffusion Monte Carlo, with the nodes of LDA's orbitals, for the structure that r²SCAN+rVV10 relaxed, and moved no atom.", "The error is that of the walks' statistics and of the extrapolation from two supercells to an endless crystal, with an allowance for the fixed nodes and the pseudopotentials. That allowance, 0.06 eV per atom, mostly cancels between two forms of one formula. But a run scatters by about 0.02, or about its statistical error where that is larger, and such scatter doesn't cancel. The statistical error is a chosen aim, which longer walks would lower."], "caution": "Some of these results are doubtful; see the notes after them.", "structure": {"cell": {"a": 5.492, "b": 10.362, "c": 5.52}, "sites": [["Be", "4a", 0, 0, 0.25], ["Br", "8j", 0.2185, 0.1162, 0]], "relaxed_in": "r²SCAN+rVV10", "starting_structure": "a measured one from the Crystallography Open Database"}, "values": {"cohesive_energy_by_diffusion_Monte_Carlo_in_eV_per_atom": 3.26, "correction_by_diffusion_Monte_Carlo_to_the_cohesive_energy_in_eV_per_atom": -0.16}, "notes_on_the_results": {"notes": ["Cohesive energy by diffusion Monte Carlo: 3.26 ± 0.07 eV per atom, from free atoms with the same pseudopotentials, without zero-point motion.", "r²SCAN+rVV10 itself gives 3.42 eV per atom, so the correction by diffusion Monte Carlo is −0.16 ± 0.07.", "The walks were in supercells of 12 and 48 atoms at a time step of 0.025 Ha⁻¹, and in the smaller at 0.05 too. Their cohesive energies were first corrected in LDA, by +0.003 and +0.002 eV per atom for their k-points, and by −0.422 and −0.105 for their size, after Kwee, Zhang and Krakauer (2008). The extrapolation to an endless crystal then changes the larger's by +0.027, and that to no time step by −0.014. The walks' statistics alone give an error of 0.013. Spin–orbit coupling, which is left out, lowers the free atoms by about 0.10 eV per atom, by measured or calculated levels, so the cohesive energy of BeBr₂ is too high by up to about that much, here and in a functional alike. In our tests this set-up bound three of four binary compounds of Be too weakly, by about 0.1 eV per atom, so the cohesive energy of BeBr₂ may be too low by about that much."], "on_the_method": {"caveats": ["Spin–orbit coupling, which is left out, lowers the free atoms by about 0.10 eV per atom, by measured or calculated levels, so the cohesive energy of BeBr₂ is too high by up to about that much, here and in a functional alike. In our tests this set-up bound three of four binary compounds of Be too weakly, by about 0.1 eV per atom, so the cohesive energy of BeBr₂ may be too low by about that much."], "uncertainty_of_the_calculation": {"cohesive energy": "0.07 eV per atom"}}}, "run_times": {"this_calculation": ["Quantum ESPRESSO, LDA ground states without and with the KZK finite-size correction (6 atoms, 4×4×4 k-mesh, 140 Ry cutoff): 40 s on 16 vCPUs (AMD EPYC)."]}}